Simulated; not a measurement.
{"formula": "SrCu2F8", "space_group": "I422", "property": "Raman spectrum", "method": {"name": "harmonic modes at Γ, from force constants, Born charges and Raman tensors by perturbation theory in r²SCAN, with Placzek's formula for a powder's areas at 532 nm and 300 K, off resonance", "program": "The DFT code, with our own scripts for the modes, their symmetries and their areas", "known_error": "In our tests on 40 insulators, half of 110 measured Raman lines were met within 1.4%, and nine in ten within 7%; none of those crystals had an imaginary mode at Γ."}, "notes": ["Strongest means of largest area. Widths aren't calculated, and a narrow line may stand taller.", "A mode whose frequency is imaginary or zero has no Raman strength.", "Only a few kinds of bond are examined in naming a mode's motion, so it may also stretch others.", "A negative frequency is an imaginary one.", "Stability away from Γ wasn't calculated.", "The remaining notes are on the crystal's structure and ground state.", "In our tests on oxides and fluorides of Cu or Ag that is beyond divalent, the gap in r²SCAN was typically 45 to 65% narrower than HSE06's, which may itself be too wide."], "caution": "Some of these results are doubtful; see the notes after them.", "values": {"lines_allowed_by_symmetry": 18, "strongest_line_cm-1": null, "strongest_line_percent_of_area": null, "strongest_line_efficiency_1e-9_per_cm_per_sr": null, "total_efficiency_1e-9_per_cm_per_sr": null, "lines": [{"frequency_cm-1": -35, "symmetry": "E", "area_percent_of_strongest": null, "kinetic_energy_and_motion": "F 96%; turns CuF₄ groups"}, {"frequency_cm-1": 34, "symmetry": "B1", "area_percent_of_strongest": null, "kinetic_energy_and_motion": "F 64%, Cu 36%; shifts CuF₄ groups"}, {"frequency_cm-1": 110, "symmetry": "E", "area_percent_of_strongest": null, "kinetic_energy_and_motion": "Cu 45%, F 43%; shifts CuF₄ groups"}, {"frequency_cm-1": 154, "symmetry": "E", "area_percent_of_strongest": null, "kinetic_energy_and_motion": "Sr 57%, Cu 35%"}, {"frequency_cm-1": 156, "symmetry": "B1", "area_percent_of_strongest": null, "kinetic_energy_and_motion": "F 92%; turns CuF₄ groups"}, {"frequency_cm-1": 176, "symmetry": "E", "area_percent_of_strongest": null, "kinetic_energy_and_motion": "F 98%; turns CuF₄ groups"}, {"frequency_cm-1": 194, "symmetry": "B2", "area_percent_of_strongest": null, "kinetic_energy_and_motion": "F 100%; bends CuF₄ groups"}, {"frequency_cm-1": 252, "symmetry": "A1", "area_percent_of_strongest": null, "kinetic_energy_and_motion": "F 100%; bends CuF₄ groups"}, {"frequency_cm-1": 288, "symmetry": "E", "area_percent_of_strongest": null, "kinetic_energy_and_motion": "F 69%, Cu 29%; bends CuF₄ groups"}, {"frequency_cm-1": 308, "symmetry": "A1", "area_percent_of_strongest": null, "kinetic_energy_and_motion": "F 100%; bends CuF₄ groups"}, {"frequency_cm-1": 309, "symmetry": "B2", "area_percent_of_strongest": null, "kinetic_energy_and_motion": "F 100%; bends CuF₄ groups"}, {"frequency_cm-1": 310, "symmetry": "B1", "area_percent_of_strongest": null, "kinetic_energy_and_motion": "F 82%, Cu 18%; bends CuF₄ groups"}, {"frequency_cm-1": 317, "symmetry": "E", "area_percent_of_strongest": null, "kinetic_energy_and_motion": "F 84%, Cu 16%; bends CuF₄ groups"}, {"frequency_cm-1": 523, "symmetry": "E", "area_percent_of_strongest": null, "kinetic_energy_and_motion": "F 100%; stretches Cu–F antisymmetrically"}, {"frequency_cm-1": 582, "symmetry": "A1", "area_percent_of_strongest": null, "kinetic_energy_and_motion": "F 100%; stretches Cu–F symmetrically"}, {"frequency_cm-1": 586, "symmetry": "B2", "area_percent_of_strongest": null, "kinetic_energy_and_motion": "F 100%; stretches Cu–F symmetrically"}, {"frequency_cm-1": 657, "symmetry": "B1", "area_percent_of_strongest": null, "kinetic_energy_and_motion": "F 62%, Cu 38%; stretches Cu–F antisymmetrically"}, {"frequency_cm-1": 665, "symmetry": "E", "area_percent_of_strongest": null, "kinetic_energy_and_motion": "F 60%, Cu 40%; stretches Cu–F antisymmetrically"}], "optical_modes_by_where_symmetry_allows_them": {"Raman": "3A1 + 4B1 + 3B2", "infrared": "4A2", "Raman and infrared": "8E"}, "mean_electronic_permittivity": 2.46}, "structure": {"cell": {"a": 5.426, "c": 10.891}, "sites": [["Sr", "2a", 0, 0, 0], ["Cu", "4d", 0, 0.5, 0.25], ["F", "16k", 0.1596, 0.3334, 0.8626]], "relaxed_in": "r²SCAN", "starting_structure": "a calculated one, made by putting other elements into a structure from the Materials Project or the Crystallography Open Database and relaxing it with the learned potential PET-OMat"}, "ground_state": {"method": "r²SCAN", "program": "dft", "energy_above_hull_meV_per_atom": 61, "magnetic_order": "none"}, "notes_on_the_results": {"notes": ["Its lines under 50 cm⁻¹ aren't counted among the strongest, in the shares or in the efficiencies. They lie close to the laser's own line, and their areas go nearly as the inverse square of an unsure frequency. As calculated, and in percent of the strongest line above 50 cm⁻¹, the area is 16 at 34 cm⁻¹.", "By the unsettled areas, the line of largest area above 50 cm⁻¹, at 582 cm⁻¹ and of symmetry A1, has an efficiency of 259 × 10⁻⁹ per cm and steradian, and 44% of the area of all the transverse lines above 50 cm⁻¹. Together, they have 590 × 10⁻⁹ per cm and steradian.", "No strongest line or area counts as a value, since the structure is unstable as calculated.", "In the vibration at 582 cm⁻¹, with the largest move of an atom taken as 0.1 Å, the first-order changes of length include +0.10 Å for Cu–F (1.75 Å long) and −0.07 Å for Sr–F (2.50 Å long).", "With a least direct gap of only 2.01 eV in r²SCAN, the Raman strengths are rough, and in our test a gap of 1.2 eV gave ZnO the wrong strongest line. They grow fast as a gap narrows, so any error in the gap shows in them, and a laser of 2.33 eV that is near the real gap, or above it, gives other strengths, by resonance.", "An imaginary frequency means that in r²SCAN the crystal would distort along that vibration. Moving the atoms along the vibration at 35i cm⁻¹ would lower the space group to C2, or further, depending on how its components are combined.", "Polar modes are given at their transverse frequencies, with only the Raman area that is scattered within about 15 cm⁻¹ of those. Their longitudinal and oblique waves scatter at other frequencies, up to 714 cm⁻¹, and are left out of the lines, the total and the shares.", "The remaining notes are on the crystal's structure and ground state.", "Another structure of this formula, one from Alexandria in space group C2, lies 7 meV per atom below the crystal."]}, "run_times": {"this_property": ["r²SCAN DFPT Γ-point phonons, permittivity and Born charges with their ground state (11 atoms, 5×5×5 k-mesh, further k-points of its own for the field's response): 30 s on 16 vCPUs (AMD EPYC).", "r²SCAN DFPT Raman tensors and χ⁽²⁾ with their ground state (11 atoms, 5×5×5 k-mesh, further k-points of its own for the field's response): 42 s on 16 vCPUs (AMD EPYC).", "Together these used 19 vCPU-minutes."]}}